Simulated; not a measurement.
{"material": "amorphous Ta₁O₁.₈₂N₀.₄₅ on Ga₂AsP", "family": "amorphous insulators on silicon, germanium and other cubic channels", "design": {"channel": "Ga2AsP", "host": "Ta", "guest": null, "share": 0.1, "nitrogen": 0.2}, "what": "one periodic stack of amorphous Ta₁O₁.₈₂N₀.₄₅ and Ga₂AsP(001), with two interfaces", "formula": "Ga48Ta37As20N19O76P20", "method": "A stack is periodic, with two abrupt interfaces on Ga₂AsP(001), and has no native oxide, interlayer, hydrogen or fixed charge. Both of the channel's faces end in Ga. The insulator has just enough extra anions to take the electrons of the faces' cut bonds. The channel is an unstrained, ordered cell of eight atoms, and not a random alloy. The insulator was melted and quenched between the faces by the learned potential PET-MAD, with every mass set to 25 u, under restraints that keep the channel whole, its back bonds free of anions, the anions apart and the film unpolarised. Then r²SCAN relaxed it for up to about eight steps at one k-point, with the channel's inner planes held, and lined up the two sides by the potentials at their atoms. The insulator's edges are medians over 6 cells of the glass alone, which PET-MAD quenched and r²SCAN relaxed. They are from PBE0 with 1/ε∞ of exact exchange, in one snapshot of PET-MAD's zero-point and 300 K vibrations. The channel's edges are HSE06's at r²SCAN's lattice, with the valence edge raised as spin–orbit coupling raises r²SCAN's. The code is our DFT code, but for the channel's lattice and spin–orbit shift and the glass's ε∞, which are VASP's.", "check_against_measurements": {"summary": "This method failed its check, against internal photoemission from one group on 12 channels and photoemission from seven groups on silicon. Between channels, a change in the insulator's conduction edge over the channel's valence edge was 0.68 eV off (root mean square), where 0.5 was allowed and predicting no change gives 0.70. A change of insulator was 0.69 eV off for electrons, against 0.64, and 0.87 for holes, against 0.92. Without silica, both were about twice as far off as predicting no change. Against internal photoemission, the conduction edges of insulators other than silica lay 0.5 eV too low on silicon, on average, and 0.5 eV too high on germanium. Barriers for holes were 0.7 eV too high on average, and Al₂O₃'s and HfO₂'s on silicon 0.9 to 2.3 eV too high. Nine of the alloy channels weren't compared, SiGe among them. The channel's gap, which the barrier for electrons subtracts, is unchecked, as are the density, the permittivity and the bonds.", "properties": {}}, "caveats": ["The potential feels no long-range field, and it sets where the ions near the interface end up, and so the interface's dipole. Melting eight pairs again in r²SCAN moved their mean barriers by up to 0.7 eV, and the standard errors leave that out.", "A stack has a gap if r²SCAN gives it over 0.3 eV at its one k-point. The others are averaged in, and the mean is unsound if they are the majority.", "By our own rule, a cell is partly crystallised if its cations' strongest Bragg peak is over half a perfect crystal's. Glassy ones have 0.15 to 0.4 of it, and some lie between.", "The hybrid's gaps of these glasses can miss those of real films by about 2 eV either way. Silica's is 9.9 eV against a measured 8.9 (Afanas'ev and Stesmans, 2000)."], "this_stack": {"electron_barrier_ev": 0.121, "hole_barrier_ev": 2.242, "r2scan_gap_at_one_k_point_ev": 1.224}, "mean_of_all_stacks": {"electron_barrier_ev": 0.449, "hole_barrier_ev": 1.912, "percent_with_a_gap": 100.0}, "partly_crystallised": false, "strongest_bragg_peak_of_the_cations": 0.231, "mean_atom_of_the_channel_faces": {"bonds_to_insulator_anions": 2.062, "bonds_to_insulator_cations": 0.062, "bonds_along_the_face": 0.0, "share_with_under_four_bonds": 0.062}, "largest_force_left_ev_angstrom": 0.081, "quench_ps": 13.8, "structure_from_learned_potential": {"lattice_angstrom": [[11.115, 0.0, 0.0], [0.0, 11.115, 0.0], [0.0, 0.0, 31.875]], "sites_fractional": [["Ga", 0.0423, 0.0336, 0.4358], ["Ga", 0.2628, 0.2333, 0.4431], ["Ga", 0.9557, 0.4412, 0.4481], ["Ga", 0.2824, 0.8217, 0.4483], ["Ga", 0.517, 0.0011, 0.435], ["Ga", 0.7463, 0.2336, 0.4376], ["Ga", 0.468, 0.4596, 0.4264], ["Ga", 0.7503, 0.74, 0.4312], ["P", 0.1264, 0.3728, 0.4001], ["As", 0.3817, 0.1234, 0.3916], ["P", 0.1399, 0.8839, 0.3953], ["As", 0.364, 0.6359, 0.4012], ["P", 0.6307, 0.3688, 0.3932], ["As", 0.8794, 0.1199, 0.3909], ["P", 0.6193, 0.8624, 0.3903], ["As", 0.8811, 0.6039, 0.3956], ["Ga", 0.0095, 0.2538, 0.3514], ["Ga", 0.25, 0.0046, 0.348], ["Ga", 0.005, 0.7465, 0.3521], ["Ga", 0.2363, 0.5012, 0.3536], ["Ga", 0.505, 0.2485, 0.3481], ["Ga", 0.745, 0.9944, 0.3495], ["Ga", 0.4965, 0.7421, 0.3495], ["Ga", 0.7468, 0.5009, 0.3485], ["P", 0.125, 0.125, 0.3051], ["As", 0.375, 0.375, 0.3051], ["P", 0.125, 0.625, 0.3051], ["As", 0.375, 0.875, 0.3051], ["P", 0.625, 0.125, 0.3051], ["As", 0.875, 0.375, 0.3051], ["P", 0.625, 0.625, 0.3051], ["As", 0.875, 0.875, 0.3051], ["Ga", 0.0044, 0.0, 0.2615], ["Ga", 0.2456, 0.25, 0.2615], ["Ga", 0.0044, 0.5, 0.2615], ["Ga", 0.2456, 0.75, 0.2615], ["Ga", 0.5044, 0.0, 0.2615], ["Ga", 0.7456, 0.25, 0.2615], ["Ga", 0.5044, 0.5, 0.2615], ["Ga", 0.7456, 0.75, 0.2615], ["P", 0.125, 0.375, 0.2179], ["As", 0.375, 0.125, 0.2179], ["P", 0.125, 0.875, 0.2179], ["As", 0.375, 0.625, 0.2179], ["P", 0.625, 0.375, 0.2179], ["As", 0.875, 0.125, 0.2179], ["P", 0.625, 0.875, 0.2179], ["As", 0.875, 0.625, 0.2179], ["Ga", 0.0044, 0.25, 0.1744], ["Ga", 0.2456, 0.0, 0.1744], ["Ga", 0.0044, 0.75, 0.1744], ["Ga", 0.2456, 0.5, 0.1744], ["Ga", 0.5044, 0.25, 0.1744], ["Ga", 0.7456, 0.0, 0.1744], ["Ga", 0.5044, 0.75, 0.1744], ["Ga", 0.7456, 0.5, 0.1744], ["P", 0.125, 0.125, 0.1308], ["As", 0.375, 0.375, 0.1308], ["P", 0.125, 0.625, 0.1308], ["As", 0.375, 0.875, 0.1308], ["P", 0.625, 0.125, 0.1308], ["As", 0.875, 0.375, 0.1308], ["P", 0.625, 0.625, 0.1308], ["As", 0.875, 0.875, 0.1308], ["Ga", 0.0058, 0.0032, 0.088], ["Ga", 0.2482, 0.247, 0.0855], ["Ga", 0.0136, 0.4964, 0.0859], ["Ga", 0.2469, 0.7481, 0.0866], ["Ga", 0.5087, 0.0006, 0.0864], ["Ga", 0.7448, 0.2476, 0.0879], ["Ga", 0.4994, 0.5046, 0.086], ["Ga", 0.7495, 0.7484, 0.089], ["P", 0.1289, 0.3676, 0.0383], ["As", 0.3886, 0.1333, 0.0422], ["P", 0.1253, 0.8775, 0.0474], ["As", 0.3733, 0.6275, 0.0375], ["P", 0.6273, 0.3757, 0.0453], ["As", 0.874, 0.128, 0.0435], ["P", 0.6351, 0.8744, 0.0443], ["As", 0.8941, 0.6405, 0.0475], ["Ga", 0.9859, 0.2551, 0.9952], ["Ga", 0.2701, 0.9816, 0.0073], ["Ga", 0.9789, 0.7913, 0.9948], ["Ga", 0.2518, 0.4868, 0.992], ["Ga", 0.4829, 0.2922, 0.9987], ["Ga", 0.755, 0.9967, 0.9992], ["Ga", 0.5504, 0.7222, 0.0032], ["Ga", 0.7664, 0.5017, 0.0132], ["Ta", 0.0141, 0.7607, 0.7192], ["Ta", 0.2149, 0.6291, 0.8038], ["Ta", 0.5019, 0.3459, 0.8113], ["N", 0.7312, 0.7169, 0.8048], ["N", 0.1154, 0.1739, 0.466], ["O", 0.344, 0.4134, 0.6424], ["O", 0.3472, 0.1775, 0.6446], ["O", 0.5938, 0.8174, 0.6399], ["O", 0.5825, 0.3144, 0.6335], ["O", 0.6487, 0.0805, 0.9655], ["N", 0.598, 0.4901, 0.7821], ["N", 0.4058, 0.9176, 0.4727], ["N", 0.9785, 0.9996, 0.4938], ["Ta", 0.4407, 0.382, 0.9025], ["Ta", 0.6384, 0.8661, 0.5801], ["Ta", 0.0853, 0.999, 0.9342], ["Ta", 0.5021, 0.0779, 0.763], ["O", 0.7263, 0.6663, 0.484], ["O", 0.7862, 0.2646, 0.601], ["O", 0.4934, 0.7538, 0.769], ["O", 0.3555, 0.2977, 0.7844], ["N", 0.7703, 0.7394, 0.8894], ["Ta", 0.2169, 0.186, 0.7854], ["O", 0.5482, 0.7686, 0.9435], ["Ta", 0.6599, 0.629, 0.923], ["O", 0.0764, 0.2609, 0.7585], ["O", 0.952, 0.831, 0.8105], ["O", 0.4729, 0.427, 0.7093], ["Ta", 0.1301, 0.7037, 0.917], ["O", 0.167, 0.2713, 0.8367], ["N", 0.8941, 0.2414, 0.8245], ["O", 0.9903, 0.975, 0.5834], ["N", 0.6409, 0.6555, 0.7189], ["O", 0.2226, 0.5899, 0.8643], ["Ta", 0.9371, 0.5013, 0.9311], ["Ta", 0.389, 0.492, 0.5932], ["O", 0.2192, 0.9821, 0.5416], ["O", 0.8288, 0.8739, 0.4502], ["O", 0.8167, 0.1134, 0.5309], ["O", 0.7357, 0.9968, 0.5973], ["O", 0.8875, 0.5585, 0.809], ["Ta", 0.7641, 0.576, 0.7635], ["N", 0.0038, 0.799, 0.8849], ["O", 0.7052, 0.9197, 0.7074], ["O", 0.156, 0.019, 0.6612], ["O", 0.9518, 0.7623, 0.5382], ["Ta", 0.9086, 0.2664, 0.7675], ["O", 0.6088, 0.9693, 0.7918], ["O", 0.7809, 0.5022, 0.9117], ["O", 0.1291, 0.4827, 0.8058], ["O", 0.8959, 0.4023, 0.9802], ["Ta", 0.1455, 0.4238, 0.8634], ["Ta", 0.4411, 0.2812, 0.5207], ["O", 0.5075, 0.801, 0.8629], ["N", 0.8748, 0.3017, 0.4723], ["O", 0.3836, 0.4052, 0.9705], ["N", 0.342, 0.3895, 0.5506], ["O", 0.3759, 0.9042, 0.9716], ["O", 0.8865, 0.6528, 0.7264], ["O", 0.5287, 0.2641, 0.9435], ["O", 0.5886, 0.2134, 0.7807], ["O", 0.2921, 0.7612, 0.9089], ["Ta", 0.8538, 0.9939, 0.7006], ["O", 0.6751, 0.908, 0.5211], ["O", 0.7241, 0.7286, 0.57], ["N", 0.5304, 0.2652, 0.8659], ["O", 0.3531, 0.9088, 0.6459], ["O", 0.9901, 0.1655, 0.9453], ["O", 0.1104, 0.692, 0.761], ["Ta", 0.3787, 0.0022, 0.5261], ["Ta", 0.8361, 0.6355, 0.5261], ["O", 0.7631, 0.2181, 0.9025], ["O", 0.1595, 0.8194, 0.5987], ["O", 0.4115, 0.7049, 0.6871], ["Ta", 0.2864, 0.7556, 0.6456], ["O", 0.4158, 0.4541, 0.8461], ["O", 0.1275, 0.0492, 0.8065], ["O", 0.4744, 0.8945, 0.5633], ["O", 0.9234, 0.8475, 0.6656], ["N", 0.9581, 0.0284, 0.8819], ["N", 0.1418, 0.7613, 0.6772], ["O", 0.3454, 0.5824, 0.7725], ["N", 0.1132, 0.8334, 0.9579], ["O", 0.396, 0.3557, 0.463], ["O", 0.1899, 0.9769, 0.8889], ["O", 0.4693, 0.0251, 0.9022], ["O", 0.9458, 0.5461, 0.4941], ["Ta", 0.4563, 0.3021, 0.6683], ["O", 0.3124, 0.6416, 0.6014], ["Ta", 0.9807, 0.1882, 0.503], ["O", 0.0089, 0.572, 0.8793], ["O", 0.2489, 0.1122, 0.7294], ["Ta", 0.8852, 0.6994, 0.842], ["Ta", 0.6753, 0.3894, 0.5797], ["O", 0.9737, 0.9214, 0.7363], ["Ta", 0.5637, 0.8047, 0.6961], ["N", 0.6735, 0.6129, 0.9817], ["Ta", 0.864, 0.1212, 0.5897], ["Ta", 0.059, 0.9099, 0.6332], ["Ta", 0.3249, 0.0513, 0.6812], ["Ta", 0.0707, 0.8847, 0.5279], ["O", 0.9494, 0.653, 0.9546], ["O", 0.1835, 0.0803, 0.9718], ["N", 0.8711, 0.9076, 0.9656], ["O", 0.2691, 0.3711, 0.9007], ["Ta", 0.9162, 0.2026, 0.8828], ["O", 0.3518, 0.1525, 0.4896], ["O", 0.7066, 0.991, 0.89], ["O", 0.827, 0.4085, 0.7517], ["N", 0.6551, 0.0937, 0.4581], ["O", 0.3716, 0.0732, 0.7969], ["O", 0.5317, 0.5271, 0.9097], ["O", 0.5547, 0.5163, 0.5939], ["Ta", 0.0858, 0.914, 0.8398], ["Ta", 0.588, 0.8106, 0.8115], ["O", 0.0106, 0.3564, 0.8985], ["O", 0.0015, 0.2083, 0.5619], ["Ta", 0.7717, 0.9934, 0.4863], ["O", 0.202, 0.7983, 0.8251], ["N", 0.6052, 0.3327, 0.5322], ["Ta", 0.4242, 0.8638, 0.9172], ["O", 0.1492, 0.5489, 0.9494], ["O", 0.4552, 0.1372, 0.5551], ["O", 0.46, 0.9505, 0.7165], ["O", 0.9012, 0.0783, 0.6517], ["O", 0.4735, 0.169, 0.7085], ["Ta", 0.6058, 0.1294, 0.9106], ["O", 0.1649, 0.7992, 0.4906], ["Ta", 0.4986, 0.5688, 0.7415], ["O", 0.7923, 0.5009, 0.5616], ["O", 0.8437, 0.131, 0.7369], ["Ta", 0.8406, 0.898, 0.9057]]}, "structure_after_r2scan": {"lattice_angstrom": [[11.115, 0.0, 0.0], [0.0, 11.115, 0.0], [0.0, 0.0, 31.875]], "sites_fractional": [["Ga", 0.0358, 0.0337, 0.4348], ["Ga", 0.2566, 0.2336, 0.4416], ["Ga", 0.9515, 0.4413, 0.4467], ["Ga", 0.2761, 0.8208, 0.4473], ["Ga", 0.5141, 0.9996, 0.4338], ["Ga", 0.744, 0.232, 0.4362], ["Ga", 0.4668, 0.461, 0.4262], ["Ga", 0.7471, 0.7396, 0.4297], ["P", 0.1251, 0.3739, 0.3995], ["As", 0.3803, 0.1243, 0.3911], ["P", 0.1362, 0.886, 0.3946], ["As", 0.3618, 0.6357, 0.4007], ["P", 0.6289, 0.3699, 0.3929], ["As", 0.8778, 0.1208, 0.3889], ["P", 0.6162, 0.8609, 0.3893], ["As", 0.8812, 0.6046, 0.3947], ["Ga", 0.0101, 0.254, 0.3506], ["Ga", 0.2494, 0.0043, 0.3477], ["Ga", 0.0059, 0.7476, 0.352], ["Ga", 0.2358, 0.5007, 0.3531], ["Ga", 0.5048, 0.2486, 0.3478], ["Ga", 0.7428, 0.993, 0.3492], ["Ga", 0.4946, 0.74, 0.3489], ["Ga", 0.7461, 0.5008, 0.3484], ["P", 0.125, 0.125, 0.3051], ["As", 0.375, 0.375, 0.3051], ["P", 0.125, 0.625, 0.3051], ["As", 0.375, 0.875, 0.3051], ["P", 0.625, 0.125, 0.3051], ["As", 0.875, 0.375, 0.3051], ["P", 0.625, 0.625, 0.3051], ["As", 0.875, 0.875, 0.3051], ["Ga", 0.0044, 0.0, 0.2615], ["Ga", 0.2456, 0.25, 0.2615], ["Ga", 0.0044, 0.5, 0.2615], ["Ga", 0.2456, 0.75, 0.2615], ["Ga", 0.5044, 0.0, 0.2615], ["Ga", 0.7456, 0.25, 0.2615], ["Ga", 0.5044, 0.5, 0.2615], ["Ga", 0.7456, 0.75, 0.2615], ["P", 0.125, 0.375, 0.2179], ["As", 0.375, 0.125, 0.2179], ["P", 0.125, 0.875, 0.2179], ["As", 0.375, 0.625, 0.2179], ["P", 0.625, 0.375, 0.2179], ["As", 0.875, 0.125, 0.2179], ["P", 0.625, 0.875, 0.2179], ["As", 0.875, 0.625, 0.2179], ["Ga", 0.0044, 0.25, 0.1744], ["Ga", 0.2456, 0.0, 0.1744], ["Ga", 0.0044, 0.75, 0.1744], ["Ga", 0.2456, 0.5, 0.1744], ["Ga", 0.5044, 0.25, 0.1744], ["Ga", 0.7456, 0.0, 0.1744], ["Ga", 0.5044, 0.75, 0.1744], ["Ga", 0.7456, 0.5, 0.1744], ["P", 0.125, 0.125, 0.1308], ["As", 0.375, 0.375, 0.1308], ["P", 0.125, 0.625, 0.1308], ["As", 0.375, 0.875, 0.1308], ["P", 0.625, 0.125, 0.1308], ["As", 0.875, 0.375, 0.1308], ["P", 0.625, 0.625, 0.1308], ["As", 0.875, 0.875, 0.1308], ["Ga", 0.0039, 0.0035, 0.0877], ["Ga", 0.2434, 0.2496, 0.0851], ["Ga", 0.011, 0.4982, 0.0856], ["Ga", 0.2444, 0.7489, 0.0868], ["Ga", 0.5053, 0.0026, 0.0864], ["Ga", 0.7429, 0.2485, 0.0874], ["Ga", 0.4986, 0.5044, 0.0863], ["Ga", 0.747, 0.7503, 0.0885], ["P", 0.1206, 0.3689, 0.0367], ["As", 0.3803, 0.1312, 0.0414], ["P", 0.1181, 0.8727, 0.0466], ["As", 0.3705, 0.6263, 0.0378], ["P", 0.6193, 0.3727, 0.0437], ["As", 0.8697, 0.1268, 0.0419], ["P", 0.6299, 0.8749, 0.0433], ["As", 0.887, 0.638, 0.0454], ["Ga", 0.9755, 0.2558, 0.9926], ["Ga", 0.2562, 0.9834, 0.0067], ["Ga", 0.9685, 0.7868, 0.9932], ["Ga", 0.2467, 0.4902, 0.9924], ["Ga", 0.4722, 0.2877, 0.9974], ["Ga", 0.746, 0.9986, 0.9976], ["Ga", 0.543, 0.7224, 0.003], ["Ga", 0.7542, 0.5016, 0.0113], ["Ta", 0.9896, 0.7548, 0.7153], ["Ta", 0.1927, 0.6288, 0.8007], ["Ta", 0.4808, 0.3412, 0.8111], ["N", 0.7141, 0.7173, 0.8005], ["N", 0.1097, 0.1745, 0.4651], ["O", 0.3262, 0.4145, 0.6405], ["O", 0.3256, 0.1785, 0.6423], ["O", 0.5776, 0.8168, 0.6375], ["O", 0.5605, 0.3121, 0.6304], ["O", 0.6362, 0.0776, 0.9632], ["N", 0.581, 0.4859, 0.7808], ["N", 0.3991, 0.9189, 0.4709], ["N", 0.9711, 0.0005, 0.4923], ["Ta", 0.4199, 0.3781, 0.9031], ["Ta", 0.6264, 0.8662, 0.578], ["Ta", 0.065, 0.9985, 0.9337], ["Ta", 0.4821, 0.0746, 0.7604], ["O", 0.7195, 0.6629, 0.4818], ["O", 0.7693, 0.2665, 0.6003], ["O", 0.4739, 0.7519, 0.7669], ["O", 0.3335, 0.2971, 0.7836], ["N", 0.7507, 0.7365, 0.8867], ["Ta", 0.1952, 0.1841, 0.7832], ["O", 0.5308, 0.7688, 0.9433], ["Ta", 0.6346, 0.6318, 0.9207], ["O", 0.0565, 0.2585, 0.7551], ["O", 0.927, 0.8349, 0.8092], ["O", 0.4561, 0.4244, 0.7078], ["Ta", 0.1156, 0.6993, 0.9153], ["O", 0.1441, 0.2697, 0.8342], ["N", 0.8766, 0.2353, 0.8215], ["O", 0.9717, 0.9776, 0.5797], ["N", 0.6164, 0.6513, 0.7159], ["O", 0.2052, 0.5888, 0.8606], ["Ta", 0.9058, 0.4959, 0.9264], ["Ta", 0.374, 0.4943, 0.592], ["O", 0.2107, 0.9842, 0.5392], ["O", 0.8253, 0.8731, 0.4489], ["O", 0.8089, 0.116, 0.5288], ["O", 0.7193, 0.0009, 0.5944], ["O", 0.8669, 0.5566, 0.8069], ["Ta", 0.7476, 0.5712, 0.7617], ["N", 0.9812, 0.7941, 0.8822], ["O", 0.681, 0.9191, 0.7052], ["O", 0.1336, 0.0197, 0.6581], ["O", 0.9424, 0.7614, 0.5349], ["Ta", 0.889, 0.2625, 0.7645], ["O", 0.586, 0.9656, 0.7901], ["O", 0.7522, 0.5016, 0.9057], ["O", 0.1085, 0.4811, 0.8028], ["O", 0.8779, 0.3984, 0.976], ["Ta", 0.1248, 0.4236, 0.8606], ["Ta", 0.4337, 0.282, 0.5194], ["O", 0.4952, 0.7886, 0.8623], ["N", 0.8738, 0.2994, 0.4702], ["O", 0.3685, 0.3974, 0.9685], ["N", 0.3322, 0.3885, 0.5495], ["O", 0.356, 0.9071, 0.9683], ["O", 0.8624, 0.6445, 0.7219], ["O", 0.5118, 0.2582, 0.9414], ["O", 0.5659, 0.2112, 0.7781], ["O", 0.2732, 0.7656, 0.9041], ["Ta", 0.831, 0.9896, 0.6988], ["O", 0.6633, 0.9077, 0.5185], ["O", 0.7151, 0.7306, 0.5679], ["N", 0.509, 0.2593, 0.8648], ["O", 0.329, 0.9121, 0.6412], ["O", 0.972, 0.1666, 0.9419], ["O", 0.0859, 0.6889, 0.7574], ["Ta", 0.3702, 0.0032, 0.5242], ["Ta", 0.8267, 0.6335, 0.5245], ["O", 0.7435, 0.2152, 0.898], ["O", 0.1329, 0.8247, 0.5943], ["O", 0.3881, 0.7096, 0.681], ["Ta", 0.2615, 0.7591, 0.6401], ["O", 0.4015, 0.452, 0.8457], ["O", 0.1068, 0.0474, 0.8039], ["O", 0.4629, 0.891, 0.5609], ["O", 0.8986, 0.8435, 0.6631], ["N", 0.9377, 0.0239, 0.8793], ["N", 0.1174, 0.7612, 0.673], ["O", 0.3239, 0.582, 0.7696], ["N", 0.0968, 0.8318, 0.9549], ["O", 0.3933, 0.3565, 0.4618], ["O", 0.1651, 0.978, 0.887], ["O", 0.453, 0.0205, 0.8981], ["O", 0.9375, 0.5436, 0.4934], ["Ta", 0.4365, 0.3018, 0.6663], ["O", 0.2916, 0.6433, 0.597], ["Ta", 0.9761, 0.1879, 0.5029], ["O", 0.9952, 0.5663, 0.8776], ["O", 0.2259, 0.1115, 0.7265], ["Ta", 0.8644, 0.6994, 0.8402], ["Ta", 0.6595, 0.3922, 0.5784], ["O", 0.9492, 0.914, 0.7337], ["Ta", 0.5388, 0.8012, 0.693], ["N", 0.6634, 0.613, 0.9785], ["Ta", 0.8497, 0.125, 0.5881], ["Ta", 0.0315, 0.9145, 0.6312], ["Ta", 0.3036, 0.0517, 0.6786], ["Ta", 0.0637, 0.8827, 0.5277], ["O", 0.9376, 0.6427, 0.9509], ["O", 0.1596, 0.0785, 0.9725], ["N", 0.8618, 0.9085, 0.9629], ["O", 0.2476, 0.3713, 0.8983], ["Ta", 0.8977, 0.1982, 0.88], ["O", 0.3457, 0.1535, 0.4879], ["O", 0.6893, 0.9856, 0.8878], ["O", 0.8087, 0.4054, 0.7491], ["N", 0.6539, 0.0909, 0.4555], ["O", 0.3499, 0.071, 0.7934], ["O", 0.5085, 0.5235, 0.9107], ["O", 0.5399, 0.5195, 0.5933], ["Ta", 0.0626, 0.9141, 0.8381], ["Ta", 0.569, 0.8067, 0.8098], ["O", 0.9867, 0.3552, 0.8945], ["O", 0.9876, 0.2123, 0.5625], ["Ta", 0.767, 0.991, 0.4856], ["O", 0.1765, 0.7975, 0.8215], ["N", 0.598, 0.3339, 0.5294], ["Ta", 0.4066, 0.8624, 0.9155], ["O", 0.1565, 0.5629, 0.9495], ["O", 0.4511, 0.1365, 0.5528], ["O", 0.4363, 0.9467, 0.7132], ["O", 0.8892, 0.0696, 0.649], ["O", 0.4527, 0.1642, 0.7055], ["Ta", 0.5896, 0.1245, 0.9085], ["O", 0.1572, 0.8, 0.4893], ["Ta", 0.4811, 0.5644, 0.7413], ["O", 0.7789, 0.5008, 0.5606], ["O", 0.823, 0.1292, 0.7334], ["Ta", 0.8247, 0.894, 0.904]]}, "definitions": "The barrier for holes is the channel's valence edge less the insulator's, and that for electrons is the insulator's conduction edge less the channel's. By our own rule, the glass's valence edge passes over one filled level for every 20 anions, which in oxides usually puts it 0.2 to 0.7 eV under the highest, and with nitrogen can put it further. Its conduction edge passes over up to as many empty levels that are spread over fewer than ten atoms.", "run_times": ["r²SCAN and HSE06 on the channel's crystal in our DFT code (8 atoms): 49 s on 16 vCPUs (AMD EPYC).", "melt, quench and vibrations of the glass with PET-MAD, 6 runs (98 atoms): 875 to 1,927 s each on 4 vCPUs (AMD EPYC, Intel Xeon).", "r²SCAN relaxation of the glass in our DFT code, 6 runs (98 atoms): 231 to 606 s each on 16 vCPUs (AMD EPYC, Intel Xeon).", "levels of the glass in our DFT code, once with HSE06 and twice with dielectric-dependent PBE0, 6 runs (98 atoms): 158 to 317 s each on 16 vCPUs (AMD EPYC).", "melt and quench of the insulator on the channel with PET-MAD, 10 runs (220 atoms): 683 to 1,591 s each on 16 vCPUs (AMD EPYC, Intel Xeon).", "r²SCAN relaxation of the stack in our DFT code, 10 runs (220 atoms): 181 to 378 s each on 16 vCPUs (AMD EPYC, Intel Xeon)."]}